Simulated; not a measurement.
{"material": "amorphous Ca₇₀La₃₀", "nominal_atomic_percent": {"Ca": 70.0, "La": 30.0}, "how_its_cells_were_made": "The learned potential PET-MAD-S 1.6 cooled 6 melts of about 100 atoms (starting temperature 1500 to 1700 K) at 18 to 160 K/ps, with its pressure corrected to DFT's, to 45% of their starting temperature, and then to 300 K in a few ps. VASP, in r²SCAN at one k-point, without spin, then relaxed each glass's atoms and volume at 0 K. So fast a quench leaves more disorder than a real glass has, and the composition may really crystallise or unmix.", "cell": "Number 1 of 6. One cell's values scatter about the glass's.", "atoms_in_the_cell": {"Ca": 70, "La": 30}, "structure": {"method": "A learned potential's quench, relaxed in r²SCAN by VASP.", "cubic_cell_side_angstrom": 16.086, "positions_angstrom": {"Ca": [[14.71, 14.47, 12.38], [10.04, 13.9, 6.35], [8.72, 12.64, 3.18], [2.89, 11.66, 1.14], [3.77, 1.34, 3.97], [6.31, 12.17, 6.75], [3.72, 3.79, 11.2], [11.55, 7.06, 13.63], [12.82, 3.56, 13.81], [9.04, 0.64, 12.4], [8.19, 5.8, 15.51], [13.2, 9.06, 16.01], [11.17, 13.88, 11.63], [8.86, 6.86, 3.63], [9.25, 9.78, 5.87], [13.68, 5.64, 10.8], [9.83, 0.29, 8.98], [12.74, 10.64, 12.15], [5.44, 6.4, 2.18], [7.43, 0.15, 3.19], [6.48, 2.82, 13.33], [13.94, 14.47, 4.94], [5.39, 8.1, 5.73], [0.92, 5.07, 13.28], [15.99, 1.73, 4.84], [9.17, 9.73, 12.91], [16.06, 8.45, 5.86], [0.18, 2.83, 10.51], [8.44, 6.16, 7.26], [15.87, 15.97, 8.3], [5.45, 2.86, 0.97], [12.25, 7.03, 6.73], [6.47, 16.0, 6.78], [3.34, 8.04, 11.95], [6.99, 6.61, 11.73], [1.07, 6.56, 9.33], [0.2, 12.24, 6.95], [14.87, 5.28, 3.66], [12.9, 1.37, 10.84], [2.99, 14.74, 6.71], [5.65, 9.0, 15.24], [2.01, 4.94, 1.46], [14.92, 4.41, 7.34], [13.54, 2.3, 1.46], [12.77, 10.97, 6.02], [9.82, 4.22, 12.0], [3.08, 9.83, 8.57], [5.96, 4.06, 5.33], [2.79, 11.55, 13.48], [15.58, 8.45, 12.74], [5.08, 14.69, 13.22], [1.32, 14.37, 3.36], [15.37, 11.59, 15.12], [0.48, 11.84, 10.69], [5.89, 10.88, 11.99], [4.73, 6.03, 8.58], [1.41, 14.59, 14.97], [2.31, 5.37, 5.31], [13.13, 13.59, 8.74], [14.33, 14.72, 1.0], [14.13, 9.28, 9.11], [14.82, 5.62, 15.91], [2.97, 2.42, 7.77], [6.97, 9.31, 9.03], [9.41, 9.48, 0.78], [11.11, 0.35, 3.41], [6.12, 10.08, 2.91], [12.46, 8.37, 3.38], [1.14, 1.45, 1.29], [4.33, 5.56, 14.61]], "La": [[12.06, 16.07, 14.54], [1.79, 8.36, 15.66], [11.52, 4.13, 4.42], [12.28, 12.01, 2.37], [9.98, 2.45, 15.91], [10.55, 7.68, 9.93], [16.04, 8.3, 1.98], [5.38, 0.56, 10.18], [12.67, 1.64, 6.78], [9.17, 2.43, 6.09], [6.61, 12.54, 0.04], [11.09, 3.98, 8.56], [15.58, 11.17, 2.93], [10.19, 11.08, 9.35], [15.71, 1.54, 14.0], [4.41, 15.39, 0.73], [4.97, 13.57, 3.5], [7.42, 0.02, 15.73], [8.41, 13.22, 13.52], [11.47, 5.47, 1.22], [8.74, 3.45, 2.63], [2.94, 1.78, 14.27], [10.18, 14.71, 0.44], [3.06, 11.11, 5.11], [7.3, 3.13, 9.23], [11.42, 12.19, 15.22], [3.98, 13.32, 9.84], [2.65, 8.6, 3.21], [7.52, 13.62, 10.09], [2.08, 15.8, 11.34]]}}, "density": {"method": "The volume that VASP's r²SCAN gave after the learned potential's quench.", "known_error": "Against 31 measured amorphous metals it was 3% high on average, and its root-mean-square error in a change was 9%.", "g_per_cm3": 2.78}, "resistivity": {"method": "Calculated by the Kubo–Greenwood formula, in r²SCAN without spin, by our plane-wave PAW DFT code, at 500 eV on a shifted 3×3×3 mesh. The formula's delta function is broadened to a half-width of 0.1 eV at 1/e of its height. The conductivity is averaged over the axes. The structure is VASP's relaxed one, with no thermal motion, so the temperature enters only by the Fermi function. Spin–orbit coupling, localisation beyond the cell, and a real sample's impurities, voids and surfaces are left out.", "known_error": "It narrowly missed our bar on 93 measured amorphous metals with under 40% of Mn, Fe and Co. It was about 10% low on average, and the root-mean-square error of the logarithm was 26% (32% among films), against 53% for one constant. By a split made afterwards, the 71 that are based on transition metals give 21% against 28%, with 83% of clearly different pairs in the right order, where our bar is 85%. All ten that measure over 300 µΩ cm came out at 0.4 to 0.7 of that. Only one of the 93 held nitrogen, and none was a boride or phosphide of an early transition metal.", "at_300_k_microohm_cm": 171.0, "at_other_broadenings_microohm_cm": {"0.05 eV": 179.0, "0.2 eV": 168.0, "0.4 eV": 173.0}, "notes_on_the_results": {"cautions": ["Among the checked alloys that were calculated at 100 to 200 µΩ cm, one constant did as well as this method (22%), so a small difference from another such alloy may not be real."]}}, "density_of_states": {"method": "Our sums over the same levels, in r²SCAN without spin, by our plane-wave PAW DFT code, each broadened by exp(−x²/s²) with s = 0.15 eV, and counting both spins.", "known_error": "It wasn't checked against measurements. A measured Sommerfeld coefficient is larger than the bare one, by the electrons' coupling to vibrations and spins.", "at_the_fermi_level_per_ev_and_atom": 1.3}, "run_times": ["r²SCAN ground state and Kubo–Greenwood sums in our DFT code (100 atoms): 504 s on 60 vCPUs (Intel Xeon)."]}